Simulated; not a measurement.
{"formula": "ZrAs", "space_group": "Fm-3m", "property": "surface energy and work function", "of": {"face": "(1 1 0)", "termination": "half a plane of ZrAs, with ZrAs at 1.93 Å beneath it as cut"}, "method": {"name": "r²SCAN on a slab", "program": "dft", "known_error": "In our r²SCAN tests, work functions were 0.2 eV too low on average and up to 0.7 (37 faces of 16 crystals), and five elements' mean surface energies within 21% of measurement; compounds' are untested."}, "notes": ["The surface stress is rough: in our test on one face of a metal, it went from 0.8 to 1.9 N/m with the mesh and the thickness.", "The cut leaves half of one plane on each side, and a face that ends in a whole plane can have very different values.", "The cut breaks 19.0 Zr–As (2.73 Å) bonds per nm², for the two new faces together.", "The slab is bare and stoichiometric. A learned potential (PET-OMat) chose its cut and starting positions, from which r²SCAN relaxed it. A reconstruction may have been missed, and no other thickness was tried.", "The remaining notes are on the crystal's structure and ground state.", "A real form can lie above another if it is made at high pressure or temperature. DFT can also misrank two forms, as r²SCAN puts rutile above anatase, and hcp Co above bcc."], "values": {"surface_energy_J_per_m2": 1.08, "work_function_eV": 3.76, "tensile_surface_stress_averaged_over_directions_N_per_m": 1.6, "outer_atoms_move_out_from_slab_middle_A": {"Zr": -0.36, "As": 0.13}}, "structure": {"cell": {"a": 5.459}, "sites": [["Zr", "4a", 0, 0, 0], ["As", "4b", 0.5, 0.5, 0.5]], "relaxed_in": "r²SCAN", "starting_structure": "a calculated one from the Materials Project", "slab": {"atoms": 32, "thickness_A": 15.4, "surface_cell": {"a": 5.46, "b": 7.72, "gamma": 90.0}}}, "ground_state": {"method": "r²SCAN", "program": "dft", "energy_above_hull_meV_per_atom": 65, "magnetic_order": "none"}, "notes_on_the_results": {"notes": ["Another cut of this face gives 1.33 J/m².", "The remaining notes are on the crystal's structure and ground state.", "The crystal lies 65 meV per atom above another structure of this formula, a measured one (COD 9008970) in space group P6_3/mmc."]}, "run_times": {"this_property": ["The learned potential PET-OMat, first guess at the structure, which DFT may not use (2 atoms): 7 s on 4 vCPUs (AMD EPYC).", "The learned potential PET-OMat, screening and relaxations of candidate slabs, 3 runs (at most 112 atoms): from 21 s (1 face) to 32 s (7 faces) on 16 vCPUs, summing to 81 s.", "r²SCAN relaxation in a fixed cell (12 atoms, 100 k-points, cell with vacuum, 5 steps): 48 s on 4 vCPUs (Intel Xeon Platinum 8259CL).", "r²SCAN single point, 2 runs: 15 s (2 atoms, 4,704 k-points) and 17 s (12 atoms, 196 k-points, cell with vacuum) on 4 vCPUs (AMD EPYC).", "r²SCAN relaxation in a fixed cell, 3 runs (cell with vacuum): from 20 s (16 atoms, 70 k-points, 4 steps) to 32 s (32 atoms, 35 k-points, 6 steps) on 16 vCPUs (AMD EPYC), summing to 84 s.", "r²SCAN single point, 3 runs (cell with vacuum): from 16 s (16 atoms, 140 k-points) to 37 s (32 atoms, 70 k-points) on 16 vCPUs (AMD EPYC), summing to 78 s.", "r²SCAN single point, 3 runs: from 44 s (2 atoms, 4,760 k-points) to 57 s (4 atoms, 2,380 k-points) on 4 vCPUs (AMD EPYC), summing to 2.6 min.", "Together these used 81 vCPU-minutes.", "These runs were for 4 cuts of its faces together."]}}